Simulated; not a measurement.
{"material": "amorphous P₀.₆Ga₀.₄O₂.₁ on 4H-SiC", "family": "amorphous insulators on GaN and silicon carbide", "design": {"channel": "4H-SiC", "host": "P", "guest": "Ga", "share": 0.4, "nitrogen": 0}, "what": "one periodic stack of amorphous P₀.₆Ga₀.₄O₂.₁ and 4H-SiC(0001), with two interfaces", "formula": "Ga14C120H24O83P20Si120", "method": "Quenched from the melt with the learned potential PET-MAD, and partly relaxed in r²SCAN with the channel's inner planes held. The barriers use this stack's line-up, HSE06 edges for the channel, and dielectric-dependent PBE0 edges for the vibrating glass. The channel is two mirrored halves, whose backs are capped with hydrogen and face each other across a gap.", "check_against_measurements": {"summary": "Barriers for holes were compared with 18 photoemission values from three groups, mostly of simple oxides on GaN. A change of insulator within one group's values was 0.63 eV off, against 1.03 eV for predicting no change, but among the metal oxides alone it was hardly better than predicting no change. Barriers for electrons failed the same check (1.6 eV off, no better than no change), and oxynitrides, the interface's own dipole and the other properties are unchecked.", "properties": {"barrier for holes": {"bar": "missed, with an error in a change of 0.63 eV, where 0.5 was allowed and predicting no change gives 1.03", "least_change_taken_as_resolved": "0.65 eV"}}, "failed": {"barrier for electrons": "an error in a change of 1.63 eV, against a bar of 0.50 and 1.60 for predicting no change"}}, "known_limit": "Against 12 measured cases on GaN and SiC, ten of this method's conduction edges were within about 0.8 eV, as often high as low. MgO's was about 3 eV too low, and that of an oxide of Al and Ti 1.5 eV too high. So a change in the barrier for electrons between insulators was no better than predicting none.", "caveats": ["By our own rule, a cell is partly crystallised if its cations' strongest Bragg peak is over half a perfect crystal's. Glassy ones have 0.15 to 0.4 of it, and some lie between.", "The hybrid's gaps of these glasses can miss those of real films by about 2 eV either way. Silica's is 9.9 eV against a measured 8.9 (Afanas'ev and Stesmans, 2000), and MgO's barriers on GaN are 2.3 eV for holes and 0.1 for electrons, against a measured 1.2 and 2.8 (Supardan and colleagues, 2019)."], "quench_ps": 13.8, "partly_crystallised": false, "strongest_bragg_peak_of_the_cations": 0.239, "barriers_ev": {"electrons": 2.094, "holes": 3.079}, "r2scan_gap_at_one_k_point_ev": 1.995, "largest_force_left_ev_angstrom": 0.091, "structure_from_learned_potential": {"lattice_angstrom": [[9.228, 5.328, 0.0], [-9.228, 5.328, 0.0], [0.0, 0.0, 47.035]], "sites_fractional": [["Si", 0.0038, 0.5083, 0.584], ["Si", 0.1662, 0.8366, 0.5816], ["Si", 0.0051, 0.0012, 0.5826], ["Si", 0.1641, 0.3375, 0.5825], ["Si", 0.3339, 0.6714, 0.5837], ["Si", 0.3369, 0.1755, 0.5821], ["Si", 0.5025, 0.507, 0.5812], ["Si", 0.668, 0.8364, 0.5802], ["Si", 0.5041, 0.0063, 0.5835], ["Si", 0.6693, 0.3364, 0.5824], ["Si", 0.8285, 0.6672, 0.5806], ["Si", 0.8349, 0.1732, 0.5826], ["C", 0.1692, 0.6724, 0.5693], ["C", 0.3342, 0.005, 0.5703], ["C", 0.1674, 0.1701, 0.5696], ["C", 0.3337, 0.5036, 0.5698], ["C", 0.5008, 0.8372, 0.5697], ["C", 0.5025, 0.3394, 0.5692], ["C", 0.6662, 0.6699, 0.5668], ["C", 0.8384, 0.0043, 0.5702], ["C", 0.6676, 0.1696, 0.5683], ["C", 0.8357, 0.5043, 0.5696], ["C", 0.9989, 0.8339, 0.569], ["C", 0.0006, 0.3399, 0.5692], ["Si", 0.167, 0.6674, 0.5292], ["Si", 0.3339, 0.001, 0.5294], ["Si", 0.1665, 0.1672, 0.5291], ["Si", 0.3333, 0.5008, 0.5293], ["Si", 0.4997, 0.834, 0.5293], ["Si", 0.5004, 0.3342, 0.529], ["Si", 0.6662, 0.6667, 0.5278], ["Si", 0.8346, 0.0011, 0.5293], ["Si", 0.6668, 0.1671, 0.529], ["Si", 0.834, 0.5003, 0.5292], ["Si", 0.9996, 0.8332, 0.5287], ["Si", 0.9998, 0.3348, 0.5293], ["C", 0.1667, 0.5, 0.5158], ["C", 0.3333, 0.8333, 0.5158], ["C", 0.1667, 1.0, 0.5158], ["C", 0.3333, 0.3333, 0.5158], ["C", 0.5, 0.6667, 0.5158], ["C", 0.5, 0.1667, 0.5158], ["C", 0.6667, 0.5, 0.5158], ["C", 0.8333, 0.8333, 0.5158], ["C", 0.6667, 1.0, 0.5158], ["C", 0.8333, 0.3333, 0.5158], ["C", 0.0, 0.6667, 0.5158], ["C", 0.0, 0.1667, 0.5158], ["Si", 0.1667, 0.5, 0.4756], ["Si", 0.3333, 0.8333, 0.4756], ["Si", 0.1667, 1.0, 0.4756], ["Si", 0.3333, 0.3333, 0.4756], ["Si", 0.5, 0.6667, 0.4756], ["Si", 0.5, 0.1667, 0.4756], ["Si", 0.6667, 0.5, 0.4756], ["Si", 0.8333, 0.8333, 0.4756], ["Si", 0.6667, 1.0, 0.4756], ["Si", 0.8333, 0.3333, 0.4756], ["Si", 0.0, 0.6667, 0.4756], ["Si", 0.0, 0.1667, 0.4756], ["C", 0.1667, 0.6667, 0.4622], ["C", 0.3333, 0.0, 0.4622], ["C", 0.1667, 0.1667, 0.4622], ["C", 0.3333, 0.5, 0.4622], ["C", 0.5, 0.8333, 0.4622], ["C", 0.5, 0.3333, 0.4622], ["C", 0.6667, 0.6667, 0.4622], ["C", 0.8333, 0.0, 0.4622], ["C", 0.6667, 0.1667, 0.4622], ["C", 0.8333, 0.5, 0.4622], ["C", 0.0, 0.8333, 0.4622], ["C", 0.0, 0.3333, 0.4622], ["Si", 0.1667, 0.6667, 0.422], ["Si", 0.3333, 0.0, 0.422], ["Si", 0.1667, 0.1667, 0.422], ["Si", 0.3333, 0.5, 0.422], ["Si", 0.5, 0.8333, 0.422], ["Si", 0.5, 0.3333, 0.422], ["Si", 0.6667, 0.6667, 0.422], ["Si", 0.8333, 0.0, 0.422], ["Si", 0.6667, 0.1667, 0.422], ["Si", 0.8333, 0.5, 0.422], ["Si", 0.0, 0.8333, 0.422], ["Si", 0.0, 0.3333, 0.422], ["C", 1.0, 0.5, 0.4088], ["C", 0.1667, 0.8333, 0.4088], ["C", 0.0, 0.0, 0.4088], ["C", 0.1667, 0.3333, 0.4088], ["C", 0.3333, 0.6667, 0.4088], ["C", 0.3333, 0.1667, 0.4088], ["C", 0.5, 0.5, 0.4088], ["C", 0.6667, 0.8333, 0.4088], ["C", 0.5, 1.0, 0.4088], ["C", 0.6667, 0.3333, 0.4088], ["C", 0.8333, 0.6667, 0.4088], ["C", 0.8333, 0.1667, 0.4088], ["Si", 1.0, 0.5, 0.3685], ["Si", 0.1667, 0.8333, 0.3685], ["Si", 0.0, 0.0, 0.3685], ["Si", 0.1667, 0.3333, 0.3685], ["Si", 0.3333, 0.6667, 0.3685], ["Si", 0.3333, 0.1667, 0.3685], ["Si", 0.5, 0.5, 0.3685], ["Si", 0.6667, 0.8333, 0.3685], ["Si", 0.5, 1.0, 0.3685], ["Si", 0.6667, 0.3333, 0.3685], ["Si", 0.8333, 0.6667, 0.3685], ["Si", 0.8333, 0.1667, 0.3685], ["C", 0.1667, 0.6667, 0.3551], ["C", 0.3333, 0.0, 0.3551], ["C", 0.1667, 0.1667, 0.3551], ["C", 0.3333, 0.5, 0.3551], ["C", 0.5, 0.8333, 0.3551], ["C", 0.5, 0.3333, 0.3551], ["C", 0.6667, 0.6667, 0.3551], ["C", 0.8333, 0.0, 0.3551], ["C", 0.6667, 0.1667, 0.3551], ["C", 0.8333, 0.5, 0.3551], ["C", 0.0, 0.8333, 0.3551], ["C", 0.0, 0.3333, 0.3551], ["H", 0.1667, 0.6667, 0.3324], ["H", 0.3333, 0.0, 0.3324], ["H", 0.1667, 0.1667, 0.3324], ["H", 0.3333, 0.5, 0.3324], ["H", 0.5, 0.8333, 0.3324], ["H", 0.5, 0.3333, 0.3324], ["H", 0.6667, 0.6667, 0.3324], ["H", 0.8333, 0.0, 0.3324], ["H", 0.6667, 0.1667, 0.3324], ["H", 0.8333, 0.5, 0.3324], ["H", 0.0, 0.8333, 0.3324], ["H", 0.0, 0.3333, 0.3324], ["Si", 0.0024, 0.5026, 0.9993], ["Si", 0.1672, 0.8327, 0.0029], ["Si", 0.0002, 0.0023, 0.9983], ["Si", 0.1752, 0.341, 0.9974], ["Si", 0.3368, 0.6673, 0.0005], ["Si", 0.3292, 0.1591, 0.0015], ["Si", 0.502, 0.4979, 0.0009], ["Si", 0.6639, 0.8319, 0.9991], ["Si", 0.4969, 0.9978, 0.0017], ["Si", 0.6627, 0.3349, 0.999], ["Si", 0.8381, 0.6712, 0.9991], ["Si", 0.8354, 0.1685, 0.9976], ["C", 0.1667, 0.6654, 0.0139], ["C", 0.3332, 0.9984, 0.0159], ["C", 0.167, 0.169, 0.0122], ["C", 0.3381, 0.5013, 0.0138], ["C", 0.5017, 0.8354, 0.014], ["C", 0.4973, 0.3293, 0.0135], ["C", 0.6681, 0.6667, 0.0128], ["C", 0.8322, 0.0008, 0.0119], ["C", 0.6673, 0.1687, 0.0113], ["C", 0.8324, 0.4992, 0.0121], ["C", 0.0015, 0.8366, 0.0136], ["C", 0.0023, 0.3344, 0.0115], ["Si", 0.1663, 0.6659, 0.0538], ["Si", 0.3332, 0.9997, 0.0549], ["Si", 0.1665, 0.1673, 0.0529], ["Si", 0.3341, 0.4998, 0.0535], ["Si", 0.5005, 0.8336, 0.0538], ["Si", 0.4994, 0.3325, 0.0538], ["Si", 0.6669, 0.667, 0.0532], ["Si", 0.8332, 0.0004, 0.0527], ["Si", 0.6674, 0.1675, 0.0529], ["Si", 0.833, 0.4997, 0.053], ["Si", 0.9999, 0.8342, 0.0535], ["Si", 0.0005, 0.3333, 0.0526], ["C", 0.1667, 0.5, 0.0668], ["C", 0.3333, 0.8333, 0.0668], ["C", 0.1667, 1.0, 0.0668], ["C", 0.3333, 0.3333, 0.0668], ["C", 0.5, 0.6667, 0.0668], ["C", 0.5, 0.1667, 0.0668], ["C", 0.6667, 0.5, 0.0668], ["C", 0.8333, 0.8333, 0.0668], ["C", 0.6667, 1.0, 0.0668], ["C", 0.8333, 0.3333, 0.0668], ["C", 0.0, 0.6667, 0.0668], ["C", 0.0, 0.1667, 0.0668], ["Si", 0.1667, 0.5, 0.1071], ["Si", 0.3333, 0.8333, 0.1071], ["Si", 0.1667, 1.0, 0.1071], ["Si", 0.3333, 0.3333, 0.1071], ["Si", 0.5, 0.6667, 0.1071], ["Si", 0.5, 0.1667, 0.1071], ["Si", 0.6667, 0.5, 0.1071], ["Si", 0.8333, 0.8333, 0.1071], ["Si", 0.6667, 1.0, 0.1071], ["Si", 0.8333, 0.3333, 0.1071], ["Si", 0.0, 0.6667, 0.1071], ["Si", 0.0, 0.1667, 0.1071], ["C", 0.1667, 0.6667, 0.1205], ["C", 0.3333, 0.0, 0.1205], ["C", 0.1667, 0.1667, 0.1205], ["C", 0.3333, 0.5, 0.1205], ["C", 0.5, 0.8333, 0.1205], ["C", 0.5, 0.3333, 0.1205], ["C", 0.6667, 0.6667, 0.1205], ["C", 0.8333, 0.0, 0.1205], ["C", 0.6667, 0.1667, 0.1205], ["C", 0.8333, 0.5, 0.1205], ["C", 0.0, 0.8333, 0.1205], ["C", 0.0, 0.3333, 0.1205], ["Si", 0.1667, 0.6667, 0.1606], ["Si", 0.3333, 0.0, 0.1606], ["Si", 0.1667, 0.1667, 0.1606], ["Si", 0.3333, 0.5, 0.1606], ["Si", 0.5, 0.8333, 0.1606], ["Si", 0.5, 0.3333, 0.1606], ["Si", 0.6667, 0.6667, 0.1606], ["Si", 0.8333, 0.0, 0.1606], ["Si", 0.6667, 0.1667, 0.1606], ["Si", 0.8333, 0.5, 0.1606], ["Si", 0.0, 0.8333, 0.1606], ["Si", 0.0, 0.3333, 0.1606], ["C", 1.0, 0.5, 0.1739], ["C", 0.1667, 0.8333, 0.1739], ["C", 0.0, 0.0, 0.1739], ["C", 0.1667, 0.3333, 0.1739], ["C", 0.3333, 0.6667, 0.1739], ["C", 0.3333, 0.1667, 0.1739], ["C", 0.5, 0.5, 0.1739], ["C", 0.6667, 0.8333, 0.1739], ["C", 0.5, 1.0, 0.1739], ["C", 0.6667, 0.3333, 0.1739], ["C", 0.8333, 0.6667, 0.1739], ["C", 0.8333, 0.1667, 0.1739], ["Si", 1.0, 0.5, 0.2141], ["Si", 0.1667, 0.8333, 0.2141], ["Si", 0.0, 0.0, 0.2141], ["Si", 0.1667, 0.3333, 0.2141], ["Si", 0.3333, 0.6667, 0.2141], ["Si", 0.3333, 0.1667, 0.2141], ["Si", 0.5, 0.5, 0.2141], ["Si", 0.6667, 0.8333, 0.2141], ["Si", 0.5, 1.0, 0.2141], ["Si", 0.6667, 0.3333, 0.2141], ["Si", 0.8333, 0.6667, 0.2141], ["Si", 0.8333, 0.1667, 0.2141], ["C", 0.1667, 0.6667, 0.2275], ["C", 0.3333, 0.0, 0.2275], ["C", 0.1667, 0.1667, 0.2275], ["C", 0.3333, 0.5, 0.2275], ["C", 0.5, 0.8333, 0.2275], ["C", 0.5, 0.3333, 0.2275], ["C", 0.6667, 0.6667, 0.2275], ["C", 0.8333, 0.0, 0.2275], ["C", 0.6667, 0.1667, 0.2275], ["C", 0.8333, 0.5, 0.2275], ["C", 0.0, 0.8333, 0.2275], ["C", 0.0, 0.3333, 0.2275], ["H", 0.1667, 0.6667, 0.2503], ["H", 0.3333, 0.0, 0.2503], ["H", 0.1667, 0.1667, 0.2503], ["H", 0.3333, 0.5, 0.2503], ["H", 0.5, 0.8333, 0.2503], ["H", 0.5, 0.3333, 0.2503], ["H", 0.6667, 0.6667, 0.2503], ["H", 0.8333, 0.0, 0.2503], ["H", 0.6667, 0.1667, 0.2503], ["H", 0.8333, 0.5, 0.2503], ["H", 0.0, 0.8333, 0.2503], ["H", 0.0, 0.3333, 0.2503], ["O", 0.5025, 0.6399, 0.9262], ["O", 0.701, 0.1713, 0.6711], ["O", 0.9476, 0.2212, 0.7649], ["P", 0.1573, 0.6592, 0.7409], ["Ga", 0.6999, 0.967, 0.8293], ["P", 0.3264, 0.9828, 0.9547], ["O", 0.0604, 0.577, 0.7121], ["O", 0.771, 0.4975, 0.6726], ["P", 0.2004, 0.9588, 0.8294], ["O", 0.0168, 0.5295, 0.6183], ["O", 0.3096, 0.7522, 0.7252], ["O", 0.2669, 0.398, 0.7851], ["Ga", 0.6785, 0.7645, 0.7852], ["Ga", 0.1368, 0.3504, 0.7551], ["O", 0.7212, 0.7799, 0.7225], ["O", 0.3473, 0.6724, 0.9672], ["O", 0.4632, 0.7394, 0.6874], ["P", 0.8909, 0.081, 0.7825], ["O", 0.5836, 0.0038, 0.8504], ["O", 0.3252, 0.1212, 0.9664], ["O", 0.0023, 0.0323, 0.7842], ["O", 0.3198, 0.9677, 0.9236], ["O", 0.2165, 0.0219, 0.6553], ["O", 0.0217, 0.8734, 0.9127], ["P", 0.3296, 0.1864, 0.6498], ["O", 0.9361, 0.1554, 0.6686], ["O", 0.9763, 0.3579, 0.9246], ["Ga", 0.3094, 0.5322, 0.9395], ["Ga", 0.0819, 0.9212, 0.7688], ["Ga", 0.1756, 0.633, 0.6409], ["O", 0.6695, 0.3332, 0.6163], ["O", 0.0295, 0.9901, 0.6182], ["O", 0.9054, 0.3215, 0.7018], ["O", 0.1553, 0.5443, 0.7594], ["O", 0.1978, 0.3659, 0.9638], ["O", 0.8336, 0.1732, 0.9626], ["P", 0.5774, 0.4168, 0.9436], ["P", 0.3725, 0.8104, 0.694], ["Ga", 0.1039, 0.2862, 0.6517], ["O", 0.6537, 0.7876, 0.822], ["O", 0.683, 0.5178, 0.9224], ["O", 0.7997, 0.6712, 0.6157], ["P", 0.4259, 0.4437, 0.7828], ["O", 0.166, 0.4098, 0.715], ["Ga", 0.9482, 0.9849, 0.9277], ["O", 0.2147, 0.1476, 0.8992], ["O", 0.4248, 0.3532, 0.8729], ["O", 0.403, 0.0567, 0.8759], ["O", 0.0071, 0.5198, 0.9644], ["O", 0.5978, 0.9087, 0.9183], ["O", 0.1885, 0.2181, 0.7393], ["O", 0.9761, 0.8015, 0.6586], ["O", 0.282, 0.4014, 0.9089], ["P", 0.0641, 0.4434, 0.6995], ["O", 0.329, 0.6748, 0.618], ["O", 0.2473, 0.1213, 0.8278], ["O", 0.4406, 0.3384, 0.7602], ["P", 0.8354, 0.7507, 0.7357], ["O", 0.371, 0.1725, 0.7167], ["O", 0.4718, 0.2151, 0.6621], ["O", 0.5657, 0.499, 0.7019], ["O", 0.1112, 0.4633, 0.6675], ["O", 0.8194, 0.6079, 0.7222], ["O", 0.5158, 0.5974, 0.7713], ["O", 0.7439, 0.9557, 0.7713], ["P", 0.6184, 0.7963, 0.9313], ["O", 0.4674, 0.993, 0.9665], ["P", 0.8352, 0.2005, 0.929], ["Ga", 0.4228, 0.2829, 0.8377], ["O", 0.8296, 0.1752, 0.6167], ["O", 0.0038, 0.0101, 0.9644], ["O", 0.3422, 0.2002, 0.6171], ["O", 0.7675, 0.8065, 0.9212], ["P", 0.6676, 0.6774, 0.6284], ["P", 0.0327, 0.52, 0.9315], ["O", 0.6392, 0.3406, 0.9631], ["O", 0.3495, 0.9529, 0.8272], ["O", 0.6695, 0.813, 0.6152], ["O", 0.7593, 0.0479, 0.7102], ["Ga", 0.6737, 0.1809, 0.6328], ["O", 0.1609, 0.3414, 0.6165], ["O", 0.2748, 0.0661, 0.7641], ["O", 0.1101, 0.7539, 0.7537], ["O", 0.9529, 0.5822, 0.916], ["O", 0.1902, 0.8497, 0.9677], ["O", 0.6609, 0.336, 0.7156], ["O", 0.8957, 0.1117, 0.9147], ["O", 0.6558, 0.8277, 0.9648], ["P", 0.7037, 0.4816, 0.7005], ["O", 0.2509, 0.7596, 0.6719], ["O", 0.1884, 0.5945, 0.9226], ["O", 0.5117, 0.4798, 0.9654], ["O", 0.4552, 0.9725, 0.6964], ["O", 0.6718, 0.6978, 0.6594], ["Ga", 0.5226, 0.1705, 0.6977], ["O", 0.8509, 0.6802, 0.9656], ["P", 0.3383, 0.3042, 0.9007], ["P", 0.4776, 0.0595, 0.8488], ["Ga", 0.2046, 0.9687, 0.8936], ["O", 0.5487, 0.2109, 0.8351], ["O", 0.4465, 0.3029, 0.9253], ["Ga", 0.8674, 0.6913, 0.9271], ["O", 0.986, 0.8812, 0.7324], ["O", 0.7087, 0.2024, 0.918], ["O", 0.1054, 0.8676, 0.8054], ["O", 0.4853, 0.4273, 0.8111], ["O", 0.1507, 0.8376, 0.6175], ["O", 0.5133, 0.0195, 0.6177], ["O", 0.1282, 0.8923, 0.8577], ["Ga", 0.5916, 0.679, 0.6949], ["P", 0.0791, 0.9026, 0.6385], ["O", 0.5299, 0.5389, 0.6168], ["P", 0.8209, 0.1579, 0.6882], ["P", 0.3145, 0.1945, 0.7446], ["O", 0.8572, 0.117, 0.8131], ["O", 0.2662, 0.2733, 0.6625], ["O", 0.8117, 0.7239, 0.7681]]}, "structure_after_r2scan": {"lattice_angstrom": [[9.228, 5.328, 0.0], [-9.228, 5.328, 0.0], [0.0, 0.0, 47.035]], "sites_fractional": [["Si", 0.0021, 0.5037, 0.5841], ["Si", 0.1641, 0.8326, 0.5816], ["Si", 0.0035, 0.9978, 0.5827], ["Si", 0.1631, 0.3339, 0.5828], ["Si", 0.3322, 0.6675, 0.584], ["Si", 0.3355, 0.1714, 0.5823], ["Si", 0.5008, 0.5032, 0.5812], ["Si", 0.6666, 0.833, 0.5809], ["Si", 0.5023, 0.0025, 0.5837], ["Si", 0.6679, 0.3329, 0.5829], ["Si", 0.8276, 0.6639, 0.5804], ["Si", 0.8342, 0.1704, 0.5829], ["C", 0.1678, 0.669, 0.5695], ["C", 0.3326, 0.0015, 0.5704], ["C", 0.1665, 0.1669, 0.5699], ["C", 0.3324, 0.5004, 0.57], ["C", 0.4996, 0.8338, 0.5701], ["C", 0.5012, 0.336, 0.5696], ["C", 0.665, 0.6673, 0.567], ["C", 0.8367, 0.0012, 0.5706], ["C", 0.6668, 0.1668, 0.5685], ["C", 0.8341, 0.5008, 0.5697], ["C", 0.9974, 0.8312, 0.5689], ["C", 0.9998, 0.3363, 0.5693], ["Si", 0.1668, 0.6668, 0.5293], ["Si", 0.3336, 0.0003, 0.5295], ["Si", 0.1663, 0.1666, 0.5293], ["Si", 0.333, 0.5002, 0.5294], ["Si", 0.4996, 0.8333, 0.5295], ["Si", 0.5002, 0.3337, 0.5291], ["Si", 0.666, 0.6664, 0.5279], ["Si", 0.8343, 0.0005, 0.5295], ["Si", 0.6668, 0.1667, 0.5292], ["Si", 0.8338, 0.4996, 0.5293], ["Si", 0.9994, 0.8328, 0.5287], ["Si", 0.9996, 0.3342, 0.5294], ["C", 0.1667, 0.5, 0.5158], ["C", 0.3333, 0.8333, 0.5158], ["C", 0.1667, 1.0, 0.5158], ["C", 0.3333, 0.3333, 0.5158], ["C", 0.5, 0.6667, 0.5158], ["C", 0.5, 0.1667, 0.5158], ["C", 0.6667, 0.5, 0.5158], ["C", 0.8333, 0.8333, 0.5158], ["C", 0.6667, 1.0, 0.5158], ["C", 0.8333, 0.3333, 0.5158], ["C", 0.0, 0.6667, 0.5158], ["C", 0.0, 0.1667, 0.5158], ["Si", 0.1667, 0.5, 0.4756], ["Si", 0.3333, 0.8333, 0.4756], ["Si", 0.1667, 1.0, 0.4756], ["Si", 0.3333, 0.3333, 0.4756], ["Si", 0.5, 0.6667, 0.4756], ["Si", 0.5, 0.1667, 0.4756], ["Si", 0.6667, 0.5, 0.4756], ["Si", 0.8333, 0.8333, 0.4756], ["Si", 0.6667, 1.0, 0.4756], ["Si", 0.8333, 0.3333, 0.4756], ["Si", 0.0, 0.6667, 0.4756], ["Si", 0.0, 0.1667, 0.4756], ["C", 0.1667, 0.6667, 0.4622], ["C", 0.3333, 0.0, 0.4622], ["C", 0.1667, 0.1667, 0.4622], ["C", 0.3333, 0.5, 0.4622], ["C", 0.5, 0.8333, 0.4622], ["C", 0.5, 0.3333, 0.4622], ["C", 0.6667, 0.6667, 0.4622], ["C", 0.8333, 0.0, 0.4622], ["C", 0.6667, 0.1667, 0.4622], ["C", 0.8333, 0.5, 0.4622], ["C", 0.0, 0.8333, 0.4622], ["C", 0.0, 0.3333, 0.4622], ["Si", 0.1667, 0.6667, 0.422], ["Si", 0.3333, 0.0, 0.422], ["Si", 0.1667, 0.1667, 0.422], ["Si", 0.3333, 0.5, 0.422], ["Si", 0.5, 0.8333, 0.422], ["Si", 0.5, 0.3333, 0.422], ["Si", 0.6667, 0.6667, 0.422], ["Si", 0.8333, 0.0, 0.422], ["Si", 0.6667, 0.1667, 0.422], ["Si", 0.8333, 0.5, 0.422], ["Si", 0.0, 0.8333, 0.422], ["Si", 0.0, 0.3333, 0.422], ["C", 1.0, 0.5, 0.4088], ["C", 0.1667, 0.8333, 0.4088], ["C", 0.0, 0.0, 0.4088], ["C", 0.1667, 0.3333, 0.4088], ["C", 0.3333, 0.6667, 0.4088], ["C", 0.3333, 0.1667, 0.4088], ["C", 0.5, 0.5, 0.4088], ["C", 0.6667, 0.8333, 0.4088], ["C", 0.5, 1.0, 0.4088], ["C", 0.6667, 0.3333, 0.4088], ["C", 0.8333, 0.6667, 0.4088], ["C", 0.8333, 0.1667, 0.4088], ["Si", 1.0, 0.5, 0.3685], ["Si", 0.1667, 0.8333, 0.3685], ["Si", 0.0, 0.0, 0.3685], ["Si", 0.1667, 0.3333, 0.3685], ["Si", 0.3333, 0.6667, 0.3685], ["Si", 0.3333, 0.1667, 0.3685], ["Si", 0.5, 0.5, 0.3685], ["Si", 0.6667, 0.8333, 0.3685], ["Si", 0.5, 1.0, 0.3685], ["Si", 0.6667, 0.3333, 0.3685], ["Si", 0.8333, 0.6667, 0.3685], ["Si", 0.8333, 0.1667, 0.3685], ["C", 0.1667, 0.6667, 0.3551], ["C", 0.3333, 0.0, 0.3551], ["C", 0.1667, 0.1667, 0.3551], ["C", 0.3333, 0.5, 0.3551], ["C", 0.5, 0.8333, 0.3551], ["C", 0.5, 0.3333, 0.3551], ["C", 0.6667, 0.6667, 0.3551], ["C", 0.8333, 0.0, 0.3551], ["C", 0.6667, 0.1667, 0.3551], ["C", 0.8333, 0.5, 0.3551], ["C", 0.0, 0.8333, 0.3551], ["C", 0.0, 0.3333, 0.3551], ["H", 0.1667, 0.6667, 0.3324], ["H", 0.3333, 0.0, 0.3324], ["H", 0.1667, 0.1667, 0.3324], ["H", 0.3333, 0.5, 0.3324], ["H", 0.5, 0.8333, 0.3324], ["H", 0.5, 0.3333, 0.3324], ["H", 0.6667, 0.6667, 0.3324], ["H", 0.8333, 0.0, 0.3324], ["H", 0.6667, 0.1667, 0.3324], ["H", 0.8333, 0.5, 0.3324], ["H", 0.0, 0.8333, 0.3324], ["H", 0.0, 0.3333, 0.3324], ["Si", 0.0019, 0.5012, 0.9996], ["Si", 0.1662, 0.8311, 0.0033], ["Si", 0.9996, 0.0012, 0.9987], ["Si", 0.174, 0.3391, 0.9976], ["Si", 0.336, 0.6656, 0.0006], ["Si", 0.3287, 0.158, 0.0018], ["Si", 0.5011, 0.4961, 0.001], ["Si", 0.6633, 0.8305, 0.9995], ["Si", 0.4967, 0.9966, 0.0021], ["Si", 0.6626, 0.3336, 0.9994], ["Si", 0.8374, 0.6699, 0.9994], ["Si", 0.8345, 0.1672, 0.998], ["C", 0.1662, 0.6642, 0.014], ["C", 0.3328, 0.9973, 0.0161], ["C", 0.1666, 0.1678, 0.0124], ["C", 0.3374, 0.4998, 0.0139], ["C", 0.5011, 0.8339, 0.0141], ["C", 0.4969, 0.3281, 0.0136], ["C", 0.6672, 0.6653, 0.0128], ["C", 0.8314, 0.9996, 0.0121], ["C", 0.6668, 0.1676, 0.0115], ["C", 0.8324, 0.4984, 0.0122], ["C", 0.0008, 0.8354, 0.0137], ["C", 0.0016, 0.3333, 0.0116], ["Si", 0.1663, 0.6656, 0.0538], ["Si", 0.3331, 0.9995, 0.0549], ["Si", 0.1665, 0.1672, 0.0529], ["Si", 0.3341, 0.4996, 0.0535], ["Si", 0.5003, 0.8333, 0.0537], ["Si", 0.4991, 0.3323, 0.0538], ["Si", 0.6666, 0.6666, 0.0532], ["Si", 0.833, 0.0001, 0.0527], ["Si", 0.6672, 0.1672, 0.0529], ["Si", 0.833, 0.4994, 0.053], ["Si", 0.9998, 0.8339, 0.0535], ["Si", 0.0004, 0.3331, 0.0525], ["C", 0.1667, 0.5, 0.0668], ["C", 0.3333, 0.8333, 0.0668], ["C", 0.1667, 1.0, 0.0668], ["C", 0.3333, 0.3333, 0.0668], ["C", 0.5, 0.6667, 0.0668], ["C", 0.5, 0.1667, 0.0668], ["C", 0.6667, 0.5, 0.0668], ["C", 0.8333, 0.8333, 0.0668], ["C", 0.6667, 1.0, 0.0668], ["C", 0.8333, 0.3333, 0.0668], ["C", 0.0, 0.6667, 0.0668], ["C", 0.0, 0.1667, 0.0668], ["Si", 0.1667, 0.5, 0.1071], ["Si", 0.3333, 0.8333, 0.1071], ["Si", 0.1667, 1.0, 0.1071], ["Si", 0.3333, 0.3333, 0.1071], ["Si", 0.5, 0.6667, 0.1071], ["Si", 0.5, 0.1667, 0.1071], ["Si", 0.6667, 0.5, 0.1071], ["Si", 0.8333, 0.8333, 0.1071], ["Si", 0.6667, 1.0, 0.1071], ["Si", 0.8333, 0.3333, 0.1071], ["Si", 0.0, 0.6667, 0.1071], ["Si", 0.0, 0.1667, 0.1071], ["C", 0.1667, 0.6667, 0.1205], ["C", 0.3333, 0.0, 0.1205], ["C", 0.1667, 0.1667, 0.1205], ["C", 0.3333, 0.5, 0.1205], ["C", 0.5, 0.8333, 0.1205], ["C", 0.5, 0.3333, 0.1205], ["C", 0.6667, 0.6667, 0.1205], ["C", 0.8333, 0.0, 0.1205], ["C", 0.6667, 0.1667, 0.1205], ["C", 0.8333, 0.5, 0.1205], ["C", 0.0, 0.8333, 0.1205], ["C", 0.0, 0.3333, 0.1205], ["Si", 0.1667, 0.6667, 0.1606], ["Si", 0.3333, 0.0, 0.1606], ["Si", 0.1667, 0.1667, 0.1606], ["Si", 0.3333, 0.5, 0.1606], ["Si", 0.5, 0.8333, 0.1606], ["Si", 0.5, 0.3333, 0.1606], ["Si", 0.6667, 0.6667, 0.1606], ["Si", 0.8333, 0.0, 0.1606], ["Si", 0.6667, 0.1667, 0.1606], ["Si", 0.8333, 0.5, 0.1606], ["Si", 0.0, 0.8333, 0.1606], ["Si", 0.0, 0.3333, 0.1606], ["C", 1.0, 0.5, 0.1739], ["C", 0.1667, 0.8333, 0.1739], ["C", 0.0, 0.0, 0.1739], ["C", 0.1667, 0.3333, 0.1739], ["C", 0.3333, 0.6667, 0.1739], ["C", 0.3333, 0.1667, 0.1739], ["C", 0.5, 0.5, 0.1739], ["C", 0.6667, 0.8333, 0.1739], ["C", 0.5, 1.0, 0.1739], ["C", 0.6667, 0.3333, 0.1739], ["C", 0.8333, 0.6667, 0.1739], ["C", 0.8333, 0.1667, 0.1739], ["Si", 1.0, 0.5, 0.2141], ["Si", 0.1667, 0.8333, 0.2141], ["Si", 0.0, 0.0, 0.2141], ["Si", 0.1667, 0.3333, 0.2141], ["Si", 0.3333, 0.6667, 0.2141], ["Si", 0.3333, 0.1667, 0.2141], ["Si", 0.5, 0.5, 0.2141], ["Si", 0.6667, 0.8333, 0.2141], ["Si", 0.5, 1.0, 0.2141], ["Si", 0.6667, 0.3333, 0.2141], ["Si", 0.8333, 0.6667, 0.2141], ["Si", 0.8333, 0.1667, 0.2141], ["C", 0.1667, 0.6667, 0.2275], ["C", 0.3333, 0.0, 0.2275], ["C", 0.1667, 0.1667, 0.2275], ["C", 0.3333, 0.5, 0.2275], ["C", 0.5, 0.8333, 0.2275], ["C", 0.5, 0.3333, 0.2275], ["C", 0.6667, 0.6667, 0.2275], ["C", 0.8333, 0.0, 0.2275], ["C", 0.6667, 0.1667, 0.2275], ["C", 0.8333, 0.5, 0.2275], ["C", 0.0, 0.8333, 0.2275], ["C", 0.0, 0.3333, 0.2275], ["H", 0.1667, 0.6667, 0.2503], ["H", 0.3333, 0.0, 0.2503], ["H", 0.1667, 0.1667, 0.2503], ["H", 0.3333, 0.5, 0.2503], ["H", 0.5, 0.8333, 0.2503], ["H", 0.5, 0.3333, 0.2503], ["H", 0.6667, 0.6667, 0.2503], ["H", 0.8333, 0.0, 0.2503], ["H", 0.6667, 0.1667, 0.2503], ["H", 0.8333, 0.5, 0.2503], ["H", 0.0, 0.8333, 0.2503], ["H", 0.0, 0.3333, 0.2503], ["O", 0.5008, 0.6372, 0.9265], ["O", 0.6842, 0.1373, 0.6709], ["O", 0.9283, 0.1744, 0.7671], ["P", 0.1505, 0.6195, 0.7422], ["Ga", 0.6806, 0.9256, 0.8319], ["P", 0.326, 0.9806, 0.9553], ["O", 0.0477, 0.54, 0.7141], ["O", 0.7767, 0.4704, 0.6758], ["P", 0.1955, 0.929, 0.8315], ["O", 0.0127, 0.5194, 0.6186], ["O", 0.3019, 0.7067, 0.7259], ["O", 0.2415, 0.3456, 0.7864], ["Ga", 0.6469, 0.7192, 0.7869], ["Ga", 0.1145, 0.3037, 0.7557], ["O", 0.7069, 0.7375, 0.725], ["O", 0.3457, 0.6676, 0.9673], ["O", 0.4594, 0.7106, 0.6878], ["P", 0.8732, 0.0339, 0.7844], ["O", 0.5781, 0.9799, 0.8532], ["O", 0.3248, 0.119, 0.9667], ["O", 0.9838, 0.9843, 0.7861], ["O", 0.3193, 0.9637, 0.9242], ["O", 0.2114, 0.0069, 0.6552], ["O", 0.0194, 0.8693, 0.9139], ["P", 0.3225, 0.1716, 0.65], ["O", 0.9227, 0.1262, 0.6678], ["O", 0.9729, 0.3543, 0.9246], ["Ga", 0.3081, 0.5266, 0.9397], ["Ga", 0.0752, 0.8824, 0.7713], ["Ga", 0.1705, 0.6075, 0.6413], ["O", 0.6666, 0.3268, 0.617], ["O", 0.0269, 0.9853, 0.6186], ["O", 0.8875, 0.2866, 0.7018], ["O", 0.1443, 0.5014, 0.7604], ["O", 0.1968, 0.3626, 0.964], ["O", 0.832, 0.1719, 0.9629], ["P", 0.5766, 0.4123, 0.9438], ["P", 0.3642, 0.7752, 0.6952], ["Ga", 0.0874, 0.2597, 0.6503], ["O", 0.6213, 0.7445, 0.8236], ["O", 0.6817, 0.5146, 0.9228], ["O", 0.7984, 0.6644, 0.6156], ["P", 0.4023, 0.4022, 0.7831], ["O", 0.1435, 0.3647, 0.7154], ["Ga", 0.9445, 0.9801, 0.9286], ["O", 0.2147, 0.1397, 0.8996], ["O", 0.4237, 0.3387, 0.8725], ["O", 0.4003, 0.0454, 0.8765], ["O", 0.0073, 0.5164, 0.9646], ["O", 0.5951, 0.9058, 0.9187], ["O", 0.1643, 0.1702, 0.7401], ["O", 0.9691, 0.7929, 0.6587], ["O", 0.2873, 0.3966, 0.9089], ["P", 0.0474, 0.4066, 0.7001], ["O", 0.3264, 0.6663, 0.6184], ["O", 0.2411, 0.0906, 0.8287], ["O", 0.4206, 0.3032, 0.7593], ["P", 0.8121, 0.7006, 0.74], ["O", 0.3504, 0.132, 0.7169], ["O", 0.4622, 0.1968, 0.6631], ["O", 0.5583, 0.467, 0.7007], ["O", 0.0967, 0.4336, 0.6683], ["O", 0.7953, 0.5569, 0.7269], ["O", 0.4824, 0.5577, 0.7719], ["O", 0.7254, 0.9114, 0.773], ["P", 0.6162, 0.7936, 0.9317], ["O", 0.4666, 0.9905, 0.967], ["P", 0.833, 0.1969, 0.9294], ["Ga", 0.4169, 0.2538, 0.8387], ["O", 0.8308, 0.1744, 0.6172], ["O", 0.0038, 0.0103, 0.9649], ["O", 0.3405, 0.1905, 0.6176], ["O", 0.7651, 0.8033, 0.9218], ["P", 0.6667, 0.6699, 0.6285], ["P", 0.032, 0.5166, 0.9317], ["O", 0.639, 0.3382, 0.9634], ["O", 0.3442, 0.9229, 0.8296], ["O", 0.6691, 0.8074, 0.6162], ["O", 0.7462, 0.0111, 0.7089], ["Ga", 0.6708, 0.1739, 0.633], ["O", 0.1592, 0.3368, 0.6169], ["O", 0.264, 0.0316, 0.7653], ["O", 0.1145, 0.7202, 0.7561], ["O", 0.954, 0.5816, 0.9166], ["O", 0.1898, 0.8477, 0.9681], ["O", 0.6407, 0.2949, 0.7161], ["O", 0.8944, 0.1081, 0.9155], ["O", 0.6538, 0.8251, 0.9651], ["P", 0.6928, 0.4445, 0.7019], ["O", 0.2418, 0.7259, 0.6734], ["O", 0.1875, 0.5886, 0.9226], ["O", 0.5088, 0.4744, 0.9653], ["O", 0.4409, 0.9366, 0.6991], ["O", 0.6721, 0.6817, 0.6597], ["Ga", 0.5027, 0.1328, 0.6978], ["O", 0.8493, 0.6776, 0.9659], ["P", 0.3392, 0.2958, 0.9007], ["P", 0.4735, 0.0368, 0.8502], ["Ga", 0.2001, 0.9582, 0.895], ["O", 0.5446, 0.1838, 0.8348], ["O", 0.4484, 0.2963, 0.9252], ["Ga", 0.8643, 0.687, 0.9274], ["O", 0.9657, 0.8257, 0.7374], ["O", 0.706, 0.198, 0.9185], ["O", 0.1002, 0.833, 0.8079], ["O", 0.4707, 0.3904, 0.8105], ["O", 0.1431, 0.8281, 0.6173], ["O", 0.5118, 0.0133, 0.6179], ["O", 0.124, 0.8674, 0.86], ["Ga", 0.5892, 0.6504, 0.695], ["P", 0.0723, 0.8915, 0.6383], ["O", 0.5281, 0.533, 0.6169], ["P", 0.8052, 0.1241, 0.6875], ["P", 0.2956, 0.1548, 0.7449], ["O", 0.8411, 0.0681, 0.8153], ["O", 0.2543, 0.2548, 0.6623], ["O", 0.7768, 0.6696, 0.7718]]}, "definitions": "The barrier for holes is the channel's valence edge less the insulator's, and that for electrons is the insulator's conduction edge less the channel's. By our own rule, the glass's valence edge passes over one filled level for every 20 anions, which in oxides usually puts it 0.2 to 0.7 eV under the highest, and with nitrogen can put it further. Its conduction edge passes over up to as many empty levels that are spread over fewer than ten atoms.", "run_times": ["r²SCAN and HSE06 on the channel's crystal (8 atoms): 8 s on 16 vCPUs (Intel Xeon).", "melt, quench and vibrations of the glass with PET-MAD, 6 runs (118 atoms): 2,053 to 2,282 s each on 4 vCPUs (AMD EPYC).", "r²SCAN relaxation of the glass in the DFT code, 6 runs (118 atoms): 238 to 796 s each on 16 vCPUs (AMD EPYC, Intel Xeon).", "levels of the glass in the DFT code, once with HSE06 and twice with dielectric-dependent PBE0, 6 runs (118 atoms): 282 to 841 s each on 16 vCPUs (AMD EPYC, Intel Xeon).", "melt and quench of the insulator on the channel with PET-MAD, 10 runs (285 atoms): 935 to 1,961 s each on 16 vCPUs (AMD EPYC).", "r²SCAN relaxation of the stack in the DFT code, 10 runs (381 atoms): 214 to 496 s each on 16 vCPUs (AMD EPYC, Intel Xeon)."]}